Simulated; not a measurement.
{"material": "amorphous SiO₂/largely crystalline HfO₂ with an oxide layer of 75% Dy and 25% Ba", "family": "dipole layers between amorphous silica and largely crystalline hafnia", "design": {"dopant": "Dy", "codopant": "Ba", "share": 25}, "added_cations_1e14_per_cm2": {"Ba": 1.81, "Dy": 5.44}, "method": "Learned potentials made this structure. NEP89 quenched the two films, and PET-MAD relaxed them, and then, with every mass set to 25 u, melted the middle of the stack at 5000 K, held it at 3200 K for 4.5 ps, cooled it to 1400 K in 9 ps and then to 100 K, and relaxed it. r²SCAN in our DFT code at 500 eV (PAW, Γ point, dipole correction) then relaxed it for up to 12 steps, towards 0.12 eV/Å. Atoms tagged 0 stayed where the potentials put them, and those tagged 2 moved as one body. The undoped stacks' and crystalline oxides' values were calculated beforehand in our DFT code, with the same PAW files. A threshold shift is the vacuum step of a blank, which is the same stack with a layer of HfO₂, less this stack's. The learned potential is poor for open 4f shells, so it melted Y in place of Dy, and only the DFT relaxation tells the two apart. There Dy is trivalent, with its 4f electrons held in the core, so their levels are left out of the gap.", "check_against_measurements": "This method missed its check: for six elements, differences between mean shifts were 0.32 V off, where 0.25 was allowed and predicting no change gives 0.44. That supports a large change's direction, and not its size. The other quantities are unchecked. No measured shift was compared for Ba. Measured with Dy alone, in other stacks: about −0.25 V from a 1 nm cap, of which an unknown share reached the interface (Van Elshocht et al., Journal of Vacuum Science and Technology B 27, 209, 2009).", "limits": "There is no silicon channel, gate metal or fixed charge, and the layer was put at the interface by hand. The potentials have no explicit long-range electrostatics. PET-MAD's energies favour large dipoles more than r²SCAN's do, so it probably exaggerates differences between layers. The slab's free faces can set its gap. The melt's height is fixed by an assumed volume for each oxide, which the added thickness mostly repeats.", "note": "This is one small glass. Its step scatters from glass to glass by 0.6 to 1.2 V, depending on the layer, so only the mean of many is a prediction. A state's shares are as our DFT code divides it among the atoms, and another division would give other shares.", "caution": "Some of these results are doubtful; see the notes after them.", "zero_of_the_shifts": "The blank only adds HfO₂ to HfO₂, which should shift nothing, yet its vacuum step lies 0.26 ± 0.05 V from that of the stack with no layer, for an unknown cause. So the zero of these shifts is unsure by about that much, and those from the blank were mostly more negative than the measured ones.", "threshold_shift_of_all_cells_V": {"mean": -0.667, "standard_error": 0.075, "cells": 128, "mean_from_the_stack_with_no_layer": -0.402}, "r2SCAN": {"vacuum_step_hafnia_less_silica_eV": 0.053, "slab_gap_eV": 3.906, "highest_filled_state_shares": {"O": 0.94, "Si": 0.0, "Hf": 0.06, "Dy": 0.01, "Ba": 0.0}, "lowest_empty_state_shares": {"O": 0.62, "Si": 0.36, "Hf": 0.0, "Dy": 0.01, "Ba": 0.01}, "threshold_shift_V": -1.671, "largest_force_left_eV_per_angstrom": 0.106, "dopants": {"Ba": {"effective_coordination_number": 5.59, "oxygen_bond_angstrom": 2.715, "share_of_its_oxygens_on_Si": 0.69, "share_of_its_oxygens_on_Hf": 0.46}, "Dy": {"effective_coordination_number": 4.85, "oxygen_bond_angstrom": 2.25, "share_of_its_oxygens_on_Si": 0.64, "share_of_its_oxygens_on_Hf": 0.48}}, "Si_O_Si_bridges": 39, "oxygens_on_one_Si": 18, "O_O_bonds": 0}, "structure_from_the_learned_potentials": {"cell_angstrom": [10.5, 10.5, 30.0], "elements": "O O O O O O Si Si O Si Si O Si Si O O O Si O O O O O Si O Si O O O O O O Si O O Si Si Si O Si O O O O Si O O O Si O O Si Si Si O Si O O O Si O Si O O O Si O O O Si O O O Hf O Hf O O Hf O O O O O Hf Hf O O O O O O Hf O Hf O O O O Hf O O O O O O Hf Hf Hf Hf O O Hf O O O Hf Hf O O O Hf O O O Hf Hf Hf O Hf O O O Hf Hf O O Hf O O O O O Hf Dy O O O Dy O O O Dy Ba O Ba O O O O Dy Dy Dy", "tags": "0100101101011100000011111000011001011101100101010000111000100011111111112112211222121222121121121111222111121211222221222121222221211211121121111111111111111111111", "positions_angstrom": [[6.141, 8.973, 7.753], [0.72, 2.596, 12.631], [9.391, 1.949, 9.512], [10.166, 5.298, 6.706], [0.867, 7.54, 10.222], [6.963, 2.756, 8.865], [8.353, 3.199, 9.63], [9.648, 8.242, 16.504], [1.742, 6.793, 5.934], [5.118, 9.117, 10.75], [8.683, 5.002, 7.313], [8.703, 0.206, 11.568], [8.328, 5.22, 11.6], [4.97, 8.988, 16.265], [5.403, 3.307, 6.907], [3.148, 7.397, 8.111], [1.824, 9.548, 8.436], [3.17, 6.574, 6.707], [3.683, 3.306, 8.885], [4.172, 9.455, 9.502], [7.352, 8.905, 12.958], [1.38, 2.926, 15.184], [2.074, 6.144, 11.948], [2.636, 3.476, 10.148], [5.966, 7.86, 10.118], [0.199, 6.823, 6.457], [8.494, 9.266, 7.029], [4.538, 7.1, 5.978], [6.724, 8.22, 5.457], [2.136, 2.014, 10.625], [3.458, 3.981, 11.455], [7.877, 6.436, 7.091], [0.592, 8.653, 9.023], [1.473, 4.685, 9.909], [10.077, 9.801, 9.506], [9.017, 0.409, 9.991], [3.541, 5.429, 12.147], [7.222, 10.422, 12.351], [7.638, 0.006, 9.267], [9.737, 5.377, 15.423], [5.025, 8.333, 19.782], [3.407, 5.007, 6.958], [8.854, 4.558, 8.886], [9.888, 5.779, 11.401], [5.357, 8.448, 6.396], [8.391, 4.556, 15.748], [4.016, 9.436, 6.738], [9.516, 9.625, 15.657], [8.147, 7.855, 6.247], [7.968, 3.675, 6.627], [6.979, 1.038, 6.919], [7.304, 10.127, 7.74], [1.947, 1.563, 12.229], [5.851, 6.25, 10.059], [6.028, 10.368, 11.211], [4.506, 4.257, 7.874], [0.11, 7.644, 7.859], [5.345, 5.358, 8.787], [6.982, 1.148, 13.327], [3.329, 9.028, 8.186], [9.567, 7.525, 5.479], [6.842, 2.643, 7.255], [8.262, 3.61, 11.213], [9.392, 7.042, 15.349], [4.432, 8.642, 12.159], [0.255, 3.085, 14.107], [4.853, 6.055, 11.35], [5.023, 7.979, 14.991], [7.359, 5.89, 10.473], [0.917, 5.976, 10.794], [2.026, 8.365, 14.514], [1.589, 10.482, 12.369], [0.003, 3.551, 24.541], [3.501, 9.419, 19.121], [5.035, 5.509, 18.759], [0.001, 10.242, 23.015], [5.252, 9.123, 22.728], [7.298, 7.482, 19.874], [5.387, 6.45, 20.433], [5.251, 6.401, 22.529], [5.252, 3.872, 22.719], [7.0, 3.552, 24.538], [5.476, 2.85, 18.525], [8.751, 9.127, 22.723], [5.394, 1.624, 20.223], [7.001, 4.99, 23.009], [0.004, 6.358, 24.481], [10.499, 1.108, 24.492], [7.225, 2.396, 20.386], [1.75, 9.122, 22.724], [0.014, 5.102, 20.898], [3.355, 2.561, 19.988], [1.751, 7.649, 24.112], [3.509, 0.053, 20.854], [3.698, 4.063, 18.31], [8.752, 3.877, 22.727], [0.624, 8.253, 17.222], [6.954, 5.228, 20.965], [8.744, 5.147, 18.675], [7.013, 9.241, 19.02], [5.259, 1.151, 22.531], [8.751, 6.404, 22.526], [3.498, 8.798, 24.543], [8.825, 10.406, 18.877], [3.519, 5.594, 20.931], [0.041, 10.36, 20.89], [5.349, 1.697, 16.854], [1.751, 2.403, 24.117], [8.729, 6.103, 20.363], [5.251, 7.651, 24.115], [10.256, 7.522, 20.194], [3.205, 1.696, 13.26], [0.004, 4.988, 23.009], [3.502, 6.355, 24.485], [1.756, 6.399, 22.527], [10.5, 8.799, 24.54], [3.501, 10.236, 23.014], [0.114, 9.132, 19.145], [7.001, 6.358, 24.484], [7.002, 8.8, 24.541], [8.752, 1.156, 22.532], [1.77, 1.367, 20.42], [1.753, 3.87, 22.723], [2.125, 8.038, 19.562], [3.503, 3.549, 24.54], [3.502, 4.988, 23.01], [8.751, 7.654, 24.111], [5.253, 2.404, 24.114], [3.504, 1.107, 24.484], [8.823, 1.29, 20.426], [1.748, 1.15, 22.534], [8.727, 8.167, 17.822], [6.965, 10.39, 20.781], [7.002, 10.242, 23.016], [9.195, 1.061, 16.218], [0.035, 2.397, 20.132], [1.9, 4.944, 18.896], [8.752, 2.404, 24.118], [5.276, 0.267, 18.647], [10.121, 2.06, 17.494], [7.006, 1.109, 24.492], [3.498, 2.522, 16.955], [3.459, 5.165, 16.559], [1.65, 6.262, 20.409], [5.941, 7.234, 13.204], [0.442, 5.386, 16.488], [7.341, 1.52, 16.363], [5.53, 3.087, 15.341], [10.477, 3.988, 18.303], [4.022, 5.446, 13.659], [9.449, 2.151, 14.529], [4.667, 10.496, 15.706], [3.411, 3.569, 14.97], [10.345, 8.722, 13.079], [3.672, 8.571, 17.192], [6.833, 6.016, 17.112], [1.71, 0.051, 18.866], [10.255, 4.671, 14.01], [6.306, 8.812, 17.14], [7.568, 5.45, 13.008], [2.268, 7.026, 16.22], [3.336, 9.869, 13.738], [7.359, 3.053, 14.272]]}, "structure_after_r2SCAN": {"cell_angstrom": [10.5, 10.5, 30.0], "elements": "O O O O O O Si Si O Si Si O Si Si O O O Si O O O O O Si O Si O O O O O O Si O O Si Si Si O Si O O O O Si O O O Si O O Si Si Si O Si O O O Si O Si O O O Si O O O Si O O O Hf O Hf O O Hf O O O O O Hf Hf O O O O O O Hf O Hf O O O O Hf O O O O O O Hf Hf Hf Hf O O Hf O O O Hf Hf O O O Hf O O O Hf Hf Hf O Hf O O O Hf Hf O O Hf O O O O O Hf Dy O O O Dy O O O Dy Ba O Ba O O O O Dy Dy Dy", "tags": "0100101101011100000011111000011001011101100101010000111000100011111111112112211222121222121121121111222111121211222221222121222221211211121121111111111111111111111", "positions_angstrom": [[6.141, 8.973, 7.753], [0.779, 2.507, 12.564], [9.391, 1.949, 9.512], [10.166, 5.298, 6.706], [0.862, 7.53, 10.204], [6.963, 2.756, 8.865], [8.355, 3.196, 9.632], [9.848, 8.201, 16.398], [1.742, 6.793, 5.934], [5.14, 9.104, 10.736], [8.683, 5.002, 7.313], [8.718, 0.184, 11.557], [8.337, 5.206, 11.607], [5.108, 8.963, 16.188], [5.403, 3.307, 6.907], [3.148, 7.397, 8.111], [1.824, 9.548, 8.436], [3.17, 6.574, 6.707], [3.683, 3.306, 8.885], [4.172, 9.455, 9.502], [7.362, 8.875, 12.921], [1.512, 2.86, 15.097], [2.064, 6.154, 11.92], [2.633, 3.464, 10.141], [5.973, 7.847, 10.086], [0.199, 6.823, 6.457], [8.494, 9.266, 7.029], [4.538, 7.1, 5.978], [6.724, 8.22, 5.457], [2.184, 1.977, 10.564], [3.425, 3.981, 11.46], [7.877, 6.436, 7.091], [0.592, 8.653, 9.023], [1.463, 4.67, 9.893], [10.077, 9.801, 9.506], [9.02, 0.407, 9.992], [3.521, 5.436, 12.137], [7.242, 10.397, 12.34], [7.638, 0.006, 9.267], [9.927, 5.337, 15.332], [5.228, 8.303, 19.697], [3.407, 5.007, 6.958], [8.854, 4.558, 8.886], [9.883, 5.773, 11.374], [5.357, 8.448, 6.396], [8.59, 4.518, 15.696], [4.016, 9.436, 6.738], [9.708, 9.587, 15.557], [8.147, 7.855, 6.247], [7.968, 3.675, 6.627], [6.979, 1.038, 6.919], [7.304, 10.127, 7.74], [2.022, 1.501, 12.163], [5.848, 6.24, 10.063], [6.046, 10.357, 11.194], [4.506, 4.257, 7.874], [0.11, 7.644, 7.859], [5.345, 5.358, 8.787], [7.023, 1.129, 13.302], [3.329, 9.028, 8.186], [9.567, 7.525, 5.479], [6.842, 2.643, 7.255], [8.265, 3.602, 11.21], [9.586, 7.0, 15.245], [4.467, 8.604, 12.13], [0.361, 3.007, 14.048], [4.836, 6.042, 11.332], [5.099, 7.939, 14.929], [7.348, 5.876, 10.497], [0.91, 5.964, 10.775], [2.125, 8.348, 14.438], [1.688, 10.418, 12.286], [0.218, 3.522, 24.431], [3.703, 9.381, 19.043], [5.264, 5.484, 18.65], [0.217, 10.213, 22.905], [5.467, 9.094, 22.618], [7.487, 7.424, 19.721], [5.607, 6.413, 20.327], [5.466, 6.372, 22.419], [5.468, 3.843, 22.609], [7.215, 3.523, 24.428], [5.661, 2.809, 18.447], [8.967, 9.098, 22.612], [5.595, 1.577, 20.142], [7.217, 4.961, 22.899], [0.219, 6.329, 24.37], [10.715, 1.079, 24.382], [7.428, 2.343, 20.284], [1.966, 9.093, 22.614], [0.222, 5.07, 20.779], [3.551, 2.536, 19.916], [1.966, 7.62, 24.002], [3.725, 0.031, 20.754], [3.901, 4.057, 18.249], [8.968, 3.848, 22.616], [0.819, 8.203, 17.122], [7.17, 5.198, 20.856], [8.958, 5.125, 18.568], [7.201, 9.201, 18.907], [5.475, 1.122, 22.421], [8.967, 6.375, 22.416], [3.714, 8.769, 24.432], [9.026, 10.385, 18.726], [3.732, 5.542, 20.809], [0.238, 10.326, 20.775], [5.486, 1.667, 16.791], [1.967, 2.374, 24.007], [8.939, 6.077, 20.254], [5.466, 7.622, 24.005], [10.456, 7.497, 20.081], [3.283, 1.648, 13.18], [0.219, 4.959, 22.899], [3.718, 6.326, 24.374], [1.971, 6.37, 22.416], [10.715, 8.77, 24.429], [3.717, 10.207, 22.904], [0.336, 9.103, 19.042], [7.216, 6.329, 24.373], [7.217, 8.771, 24.431], [8.968, 1.127, 22.421], [1.971, 1.34, 20.318], [1.969, 3.84, 22.612], [2.319, 8.015, 19.479], [3.718, 3.52, 24.429], [3.718, 4.959, 22.899], [8.966, 7.625, 24.001], [5.468, 2.375, 24.003], [3.72, 1.078, 24.374], [9.029, 1.25, 20.312], [1.963, 1.12, 22.424], [8.9, 8.123, 17.692], [7.188, 10.34, 20.665], [7.217, 10.213, 22.906], [9.316, 0.993, 16.212], [0.241, 2.36, 20.019], [2.096, 4.929, 18.789], [8.967, 2.375, 24.008], [5.466, 0.23, 18.551], [10.289, 2.048, 17.389], [7.221, 1.08, 24.381], [3.642, 2.498, 16.904], [3.645, 5.129, 16.491], [1.856, 6.229, 20.309], [5.983, 7.189, 13.158], [0.654, 5.35, 16.372], [7.475, 1.523, 16.283], [5.654, 3.069, 15.277], [10.681, 3.959, 18.219], [3.992, 5.473, 13.647], [9.572, 2.072, 14.499], [4.792, 10.467, 15.634], [3.534, 3.548, 14.933], [10.431, 8.707, 13.034], [3.828, 8.531, 17.12], [7.051, 6.017, 17.018], [1.921, 0.021, 18.768], [10.389, 4.6, 13.915], [6.467, 8.79, 17.025], [7.606, 5.424, 13.023], [2.461, 6.985, 16.105], [3.427, 9.856, 13.698], [7.499, 3.013, 14.268]]}, "notes_on_the_results": {"known_limit": "Where our DFT code holds a lanthanide's 4f shell in the core, it uses pslibrary's PAW files with an added f projector. That projector was set by agreement with VASP, so a repeat in VASP isn't wholly independent. "}, "run_times": ["melt and quench of 2 cells with the learned potential PET-MAD, 64 runs (163 atoms): 2,041 to 4,757 s each on 4 vCPUs (AMD EPYC, Intel Xeon).", "r²SCAN relaxation in our DFT code, 128 runs (163 atoms): 119 to 1,450 s each on 16 vCPUs (AMD EPYC, Intel Xeon).", "HSE06 single point in our DFT code, 4 runs (163 atoms): 458 to 1,595 s each on 16 vCPUs (AMD EPYC, Intel Xeon)."]}